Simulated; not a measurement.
{"formula": "HoWB4", "space_group": "Pbam", "property": "lattice thermal conductivity", "of": {"temperature_K": 600}, "method": {"name": "the phonons' Boltzmann equation with three-phonon, four-phonon and isotope scattering, and wave-like tunnelling between branches, on forces from r²SCAN", "program": "Our DFT code, phono3py 4.13 and FourPhonon 1.3, with our own scripts for the force constants", "known_error": "In our test of r²SCAN near 300 K on 44 crystals that are bonded in three dimensions, it lay typically 13% above single crystals' measured values and 50% above polycrystals', and one in ten was off by a factor of 2."}, "notes": ["The conductivity is a mean over directions, for the perfect lattice as it is at 0 K, whether or not that survives to this temperature.", "The force constants were fitted to the forces in 58 randomly displaced supercells, with Born charges found by perturbation theory in our DFT code with r²SCAN.", "The strongest bonds set the cubic forces' share, which says little of a loosely held atom.", "The carriers' medians are weighted by the heat that each mode carries, and that of the free path needn't be the product of the other two. These medians follow whichever modes still carry the heat, so more scattering can raise them.", "Branches are counted from the lowest at each wavevector.", "The phonons' mesh has 273 wavevectors, and a listed mode's share of the heat is that of all its equivalent wavevectors together. The modes nearest Γ also stand for the longer waves that the mesh misses, so their shares, and those of the lowest frequencies, depend on the mesh.", "Tunnelling between branches is in the conductivity, and is left out of the shares of the heat and of the medians.", "The crystal is taken as perfectly ordered, and any mixing of its elements on one kind of site, as in a solid solution, would usually lower the conductivity, and greatly if their masses differ widely.", "The 4f levels of Ho, which scatter phonons and hold heat in a real crystal, are left out.", "Wavevectors q are in the reciprocal axes of the conventional cell.", "Our tests of these vibrations against measurement had no crystal with a partly filled 4f shell in the core.", "The values leave out spin–orbit coupling.", "The remaining notes are on the crystal's structure and ground state.", "Ho is calculated as trivalent, with its 4f electrons held in the core, so their moment and levels are left out. Its PAW file is pslibrary's, regenerated with an added f projector that was set by agreement with VASP.", "In an intermetallic compound, boride, carbide or silicide of a transition metal, the gap in r²SCAN can be too wide as well as too narrow.", "The ground state's values with spin–orbit coupling are our DFT code's without it, plus the changes that VASP finds in r²SCAN, since our DFT code can't add it with our PAW files that hold 4f electrons in the core."], "values": {"conductivity_W_per_m_K": 15, "conductivity_by_axis_W_per_m_K": {"a": 15, "b": 13, "c": 18}, "isotopically_pure_conductivity_W_per_m_K": 16, "conductivity_in_100_nm_grains_W_per_m_K": 8.0, "conductivity_by_axis_within_one_100_nm_grain_W_per_m_K": {"a": 8.7, "b": 7.2, "c": 8.2}, "frequency_below_which_heat_is_carried_in_100_nm_grains_cm-1": {"50%": 103, "90%": 412}, "percent_of_heat_by_the_lowest_three_branches_in_100_nm_grains": 52, "lattice_thermal_diffusivity_mm2_per_s": 4.3, "isochoric_heat_capacity_MJ_per_m3_K": 3.49, "heat_carriers": {"median_free_path_nm": 90, "median_speed_km_per_s": 3.8, "median_lifetime_ps": 23, "percent_of_heat_capacity_that_carries_half_the_heat": 0.69}, "frequency_below_which_heat_is_carried_cm-1": {"50%": 86, "90%": 158}, "percent_of_heat_by_frequency_cm-1": {"0 to 50": 17, "50 to 100": 47, "100 to 150": 25, "150 to 200": 4, "200 to 250": 0, "250 to 300": 0, "300 to 350": 0, "350 to 400": 1, "400 to 450": 2, "over 450": 4}, "percent_of_heat_by_branch": {"1": 21, "2": 18, "3": 28, "4": 5, "5": 8, "6": 2, "7 to 72": 18}, "modes_that_carry_the_most_heat": [{"branch": 3, "at": "q = (0, 0, 1/13)", "equivalent_wavevectors": 2, "frequency_cm-1": 46, "speed_km_per_s": 6.3, "lifetime_ps": 150, "percent_of_heat": 7.5}, {"branch": 3, "at": "q = (0, 0, 2/13)", "equivalent_wavevectors": 2, "frequency_cm-1": 89, "speed_km_per_s": 5.6, "lifetime_ps": 87, "percent_of_heat": 2.8}, {"branch": 3, "at": "q = (1/7, 0, 1/13)", "equivalent_wavevectors": 4, "frequency_cm-1": 71, "speed_km_per_s": 6.0, "lifetime_ps": 28, "percent_of_heat": 2.4}, {"branch": 3, "at": "q = (0, 1/3, 1/13)", "equivalent_wavevectors": 4, "frequency_cm-1": 78, "speed_km_per_s": 5.5, "lifetime_ps": 28, "percent_of_heat": 2.4}, {"branch": 3, "at": "q = (0, 1/3, 0)", "equivalent_wavevectors": 2, "frequency_cm-1": 64, "speed_km_per_s": 6.1, "lifetime_ps": 32, "percent_of_heat": 2.3}, {"branch": 1, "at": "q = (1/7, 1/3, 1/13)", "equivalent_wavevectors": 8, "frequency_cm-1": 60, "speed_km_per_s": 3.8, "lifetime_ps": 31, "percent_of_heat": 2.2}, {"branch": 3, "at": "q = (1/7, 0, 0)", "equivalent_wavevectors": 2, "frequency_cm-1": 54, "speed_km_per_s": 6.4, "lifetime_ps": 36, "percent_of_heat": 2.1}, {"branch": 5, "at": "q = (1/7, 1/3, 1/13)", "equivalent_wavevectors": 8, "frequency_cm-1": 92, "speed_km_per_s": 4.5, "lifetime_ps": 21, "percent_of_heat": 2.0}], "heat_capacity_weighted_anharmonic_linewidth_percent_of_frequency": 0.94, "cubic_forces_at_classical_thermal_displacements_percent_of_harmonic": 16, "four_phonon_percent_of_heat_carrying_phonons_scattering": 4, "tunnelling_percent_of_conductivity": 3}, "structure": {"cell": {"a": 6.009, "b": 11.61, "c": 3.608}, "sites": [["Ho", "4g", 0.1275, 0.1493, 0], ["W", "4g", 0.1303, 0.4159, 0], ["B", "4h", 0.0236, 0.6935, 0.5], ["B", "4h", 0.114, 0.5475, 0.5], ["B", "4h", 0.1335, 0.9681, 0.5], ["B", "4h", 0.213, 0.8136, 0.5]], "relaxed_in": "r²SCAN", "starting_structure": "a calculated one from the Materials Project"}, "ground_state": {"method": "r²SCAN", "program": "our DFT code", "energy_above_hull_meV_per_atom": 0, "magnetic_order_without_4f_moments": "none"}, "notes_on_the_results": {"notes": ["The conductivity would be 5% higher without four-phonon scattering, and unchanged in the relaxation-time approximation.", "Our own correction for the longest sound waves, which phono3py's mesh samples poorly, gives 14% of the conductivity.", "The grains' walls are taken to scatter every phonon. The conductivity in grains includes 0.43 W/(m K) of tunnelling, which was calculated again with the walls' scattering added to the modes' widths. The values by axis within one grain include tunnelling.", "By the fitted force constants, the lowest optical mode at Γ is 97 cm⁻¹, moving the atoms mostly along a, with 53% of its kinetic energy on Ho and 43% on W; and the lowest mode of the waves that double the cell, at q = (0, 1/2, 0), is 62 cm⁻¹, moving the atoms mostly along c, with 46% of its kinetic energy on Ho and 46% on W. A mode can be low because its atoms are heavy, so these shares needn't show which atom is held most loosely.", "A separate calculation of its harmonic spectrum, by frozen waves, found no imaginary mode at its own wavevectors."]}, "run_times": {"this_property": ["Drawing of randomly displaced supercells: 3 s on 4 vCPUs (AMD EPYC).", "Our DFT code, r²SCAN single point, 62 runs: from 16 s (72 atoms, 28 k-points) to 92 s (120 atoms, 36 k-points) on 16 vCPUs, summing to 38 min.", "Our DFT code, r²SCAN DFPT permittivity and Born charges with their ground state (24 atoms, 162 k-points, 400-point k-mesh for the field's response in a reduced basis): 6.2 min on 16 vCPUs (AMD EPYC).", "Our DFT code, r²SCAN DFPT permittivity and Born charges with their ground state (24 atoms, 616 k-points, 9,504-point k-mesh for the field's response in a reduced basis): 29 min on 32 vCPUs (Intel Xeon).", "phono3py and FourPhonon, phonon Boltzmann transport with three-phonon scattering and randomly sampled four-phonon processes, after a fit of force constants to given forces (24 atoms, 273 three-phonon q-points): 3.8 min on 16 vCPUs (Intel Xeon).", "Together these used 28 vCPU-hours."]}}